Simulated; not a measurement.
{"formula": "Ba2CuF6", "space_group": "Cmce", "property": "electric field gradients and quadrupole couplings", "method": {"name": "r²SCAN", "program": "dft", "known_error": "In our tests on 74 crystals, none a known magnet or with a U, 83 quadrupole couplings lay typically 10% from the measured ones, but small ones can be far off, and in four salts with nearly degenerate d orbitals Fe's Mössbauer splittings were mostly 1.6 to 3 times too large."}, "notes": ["The gradients are for atoms at rest. Vzz is the tensor's principal value of largest size. A coupling is the size of eQVzz/h, for the isotope's tabulated quadrupole moment Q (Stone, IAEA, INDC(NDS)-0833, 2021). A site's number counts its element's sites in the structure's order.", "The gradients are those of the magnetic state, whose order, uneven filling of the orbitals or slight distortion can give a site a gradient or an asymmetry that the structure's symmetry forbids. Where it makes a site's atoms differ, the largest is given. An NQR line leaves out the hyperfine field of that order, which would split it.", "The remaining notes are on the crystal's structure and ground state.", "r²SCAN can choose the wrong magnetic order, or give one to a crystal that really has none."], "caution": "The crystal's structure or ground state is in some doubt; see the notes after the results.", "values": {"sites": {"Ba": {"Vzz_1e21_V_per_m2": 4.58, "asymmetry": 0.45, "isotope": "137Ba", "quadrupole_coupling_size_MHz": 26.1, "highest_NQR_line_MHz": 13.5}, "Cu": {"Vzz_1e21_V_per_m2": -16.7, "asymmetry": 0.12, "Vzz_axis": "at 90° to its shortest bond (to F)", "isotope": "63Cu", "quadrupole_coupling_size_MHz": 88.6, "highest_NQR_line_MHz": 44.4}, "F1": {"Vzz_1e21_V_per_m2": 7.16, "asymmetry": 0.15}, "F2": {"Vzz_1e21_V_per_m2": 1.09, "asymmetry": 0.26}, "F3": {"Vzz_1e21_V_per_m2": 8.32, "asymmetry": 0.02}}}, "structure": {"cell": {"a": 15.785, "b": 5.831, "c": 5.924}, "sites": [["Ba", "8d", 0.35, 0, 0], ["Cu", "4a", 0, 0, 0], ["F", "8d", 0.1188, 0, 0], ["F", "8e", 0.25, 0.248, 0.25], ["F", "8f", 0, 0.2843, 0.1687]], "relaxed_in": "r²SCAN", "starting_structure": "a measured one from the Crystallography Open Database"}, "ground_state": {"method": "r²SCAN", "program": "dft", "energy_above_hull_meV_per_atom": 0, "magnetic_order": "ferromagnetic", "kind_of_order_is_decided_in_this_method": false}, "notes_on_the_results": {"notes": ["By Löwdin's projections, Cu's d orbitals hold 9.21 electrons, and dxy + dx²−y² − (dxz + dyz)/2 − dz² is −0.67, with z along the axis of Vzz. These counts move charge from anions to cations, so they compare only between sites with like neighbours, and to about 0.03 electron. A positive imbalance makes Vzz more positive, but uneven p orbitals, which aren't counted, often outweigh it.", "The remaining notes are on the crystal's structure and ground state.", "The crystal's relaxation moved far from the starting structure.", "The magnetic order is undecided, since the lowest states are too close to rank with confidence.", "Without a U, the gap in r²SCAN of a compound with moments on an open d shell can be several times too narrow."]}, "run_times": {"this_property": ["r²SCAN single point with electric field gradients (18 atoms, 160 k-points, spin-polarised): 18 s on 16 vCPUs (AMD EPYC).", "r²SCAN single point (18 atoms, 160 k-points, spin-polarised): 45 s on 16 vCPUs (Intel Xeon).", "Together these used 17 vCPU-minutes."]}}